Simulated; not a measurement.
{"formula": "LiAu(IO3)4", "space_group": "P-1", "property": "relaxed structure and formation energy", "method": {"name": "r²SCAN+rVV10", "program": "dft", "known_error": "On layered crystals in our tests, it missed measured formation enthalpies by 0.08 eV per atom and volumes by 1.9% on average. Its competing phases and elements may have used any of our builds. Put on one zero, their energies agreed within 0.13 meV per atom in nine of ten, but about one magnetic run in fifty ended in another state."}, "notes": ["The values with spin–orbit coupling rest on a further run, with no atom moved. All the others leave it out.", "The hull is built from a list of measured and predicted phases of these elements, in the same method. Most of those were relaxed by a learned potential and then loosely by DFT, which in a few left the potential's cell as it was.", "In our tests the cohesive energies of 22 transition metals missed by 0.4 eV per atom on average, and a compound carries its elements' errors in proportion.", "A label such as I1 counts that element's sites, in the structure's order.", "The formation energy is relative to bcc Li, fcc Au, solid I₂ and O₂ molecules.", "In our tests on compounds of Rh, Ir, Pd, Pt or Au with oxygen or a halogen, the gap in r²SCAN+rVV10 was typically 30 to 50% narrower than HSE06's, which may itself be too wide."], "caution": "Some of these results are doubtful; see the notes after them.", "structure": {"cell": {"a": 4.809, "b": 6.595, "c": 8.452, "alpha": 96.98, "beta": 87.92, "gamma": 86.04}, "sites": [["Li", "1a", 0, 0, 0], ["Au", "1c", 0, 0.5, 0], ["I", "2i", 0.0018, 0.3135, 0.3396], ["I", "2i", 0.4801, 0.1827, 0.7515], ["O", "2i", 0.1345, 0.2748, 0.1225], ["O", "2i", 0.1858, 0.0354, 0.7817], ["O", "2i", 0.3029, 0.4481, 0.8278], ["O", "2i", 0.2805, 1.1477, 0.403], ["O", "2i", 0.1599, 0.5582, 0.3831], ["O", "2i", 0.3334, 0.8418, 0.0744]], "relaxed_in": "r²SCAN+rVV10", "before_relaxation": {"source": "a guess, made by putting other elements into another crystal's structure, and relaxing or resizing it with learned potentials", "space_group": "P-1", "cell": {"a": 4.986, "b": 6.503, "c": 8.582, "alpha": 83.52, "beta": 87.08, "gamma": 85.77}, "sites": [["Li", "1a", 0, 0, 0], ["Au", "1c", 0, 0.5, 0], ["I", "2i", 0.0271, 0.2219, 0.3403], ["I", "2i", 0.4717, 0.247, 0.7429], ["O", "2i", 0.1506, 0.2408, 0.1242], ["O", "2i", 0.2342, 0.0496, 0.7946], ["O", "2i", 0.2388, 0.4807, 0.8088], ["O", "2i", 0.2386, 0.9809, 0.3943], ["O", "2i", 0.2435, 0.4001, 0.4101], ["O", "2i", 0.3178, 0.7853, 0.0922]]}}, "values": {"formation_energy_eV_per_atom": -0.486, "energy_above_hull_meV_per_atom": 0, "cohesive_energy_eV_per_atom": 3.01, "band_gap_eV": 2.05, "gap_is_direct": false, "least_direct_gap_eV": 2.15, "density_g_per_cm3": 5.66, "volume_Å3_per_atom": 14.73, "magnetic_order": "none", "formation_energy_with_spin_orbit_eV_per_atom": -0.477, "band_gap_with_spin_orbit_eV": 2.08, "least_direct_gap_with_spin_orbit_eV": 2.17, "dimensions_of_bonding": 3, "is_polar": false, "nearest_neighbours_Å": {"I–O": 1.77, "Au–O": 2.0, "Li–O": 2.01}, "neighbours": {"Li": "6 O (2 at 2.01, 2 at 2.07 and 2 at 2.13 Å) [LiO₆ octahedron, angles 85 to 95°]", "Au": "6 O (4 at 2.00 and 2 at 2.88 Å) [AuO₄ square, angles 84 to 96°; 4 more O at 3.34 to 3.42 Å]", "I1": "4 O (3 at 1.81 to 1.90 and 1 at 2.47 Å) [IO₃ trigonal pyramid]", "I2": "3 O (1 at 1.77, 1 at 1.80 and 1 at 1.92 Å) [IO₃ trigonal pyramid]", "O1": "1 I at 1.90 Å, 1 Au at 2.00 Å and 1 Li at 2.13 Å", "O2": "1 I at 1.80 Å and 1 Li at 2.07 Å", "O3": "1 I at 1.92 Å and 1 Au at 2.00 Å (I–O–Au 124°)", "O4": "1 I at 1.81 Å", "O5": "2 I at 1.83 and 2.47 Å (105° apart)", "O6": "1 I at 1.77 Å, 1 Li at 2.01 Å and 1 Au at 2.88 Å"}, "shortest_distances_of_other_pairs_Å": {"Li–Au": 3.3}, "lowest_mixture_of_other_formulas": [{"formula": "I2O5", "space_group": "P2_1/c", "share_of_atoms": 0.583, "formation_energy_eV_per_atom": -0.289, "structure_is_from": "the Materials Project"}, {"formula": "LiIO3", "space_group": "P6_3", "share_of_atoms": 0.278, "formation_energy_eV_per_atom": -1.052, "structure_is_from": "the Materials Project"}, {"formula": "Au2O3", "space_group": "Fdd2", "share_of_atoms": 0.139, "formation_energy_eV_per_atom": -0.173, "structure_is_from": "the Materials Project"}], "energy_above_that_mixture_meV_per_atom": -1}, "notes_on_the_results": {"notes": ["DFT reaches this structure both by itself and after a learned potential has taken the relaxation's first steps. No distortion of lower symmetry was looked for, except any that an order of spins or orbitals brings, so the crystal may be unstable against one.", "The crystal's relaxation moved far from the starting structure.", "Through its 6 O, Li shares edges with 2 Au, and corners with 6 I. Through its 6 O, Au shares edges with 2 Li, and corners with 6 I. Through its 4 O, I1 shares an edge with 1 I, and corners with 1 Li and 1 Au. Through its 3 O, I2 shares corners with 2 Li and 2 Au.", "The crystal's strongest bonds, judged by their lengths, formed layers before its relaxation, and now form a three-dimensional network. A bond that joins them, I–O, has shortened from 3.59 to 2.47 Å.", "No moments survive from a start with parallel spins.", "The band gap is indirect, from the zone-boundary point k = (0, 0.5, 0) to Γ. The least direct gap lies at a point near k = (0, 0.31, 0). Here k is in the reciprocal axes of the conventional cell."]}, "run_times": {"relaxation_and_ground_state": ["The learned potential PET-MAD, first guess at the structure, which DFT may not use (18 atoms): 17 s on 4 vCPUs (Intel Xeon).", "r²SCAN+rVV10 single point, 3 runs (18 atoms): from 8 s (36 k-points, spin-polarised) to 20 s (160 k-points) on 16 vCPUs (Intel Xeon), summing to 39 s.", "r²SCAN+rVV10 single point (18 atoms, 24 k-points): 10 s on 4 vCPUs (Intel Xeon).", "r²SCAN+rVV10 relaxation, 3 runs (18 atoms): from 8 s (24 k-points, 2 steps) to 13 s (36 k-points, 13 steps) on 16 vCPUs, summing to 33 s.", "r²SCAN+rVV10 single point with band energies, 3 runs (18 atoms, 40 k-points): from 4 s (bands at 15 k-points) to 17 s (bands at 155 k-points) on 16 vCPUs, summing to 33 s.", "r²SCAN+rVV10+SOC single point with band energies (18 atoms, 24 k-points, bands at 14 k-points): 8 s on 16 vCPUs (AMD EPYC).", "Together these used 32 vCPU-minutes."]}}